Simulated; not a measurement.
{"formula": "Ba4PbO5", "space_group": "I4", "property": "relaxed structure and formation energy", "method": {"name": "r²SCAN", "program": "dft", "known_error": "On oxides and halides in our tests, it missed measured formation enthalpies by 0.07 eV per atom and volumes by 1% on average. Its competing phases and elements may have used any of our builds. Put on one zero, their energies agreed within 0.13 meV per atom in nine of ten, but about one magnetic run in fifty ended in another state."}, "notes": ["A learned potential took the relaxation's first steps, and DFT finished it. No distortion of lower symmetry was looked for, except any that an order of spins or orbitals brings, so the crystal may be unstable against one.", "The values with spin–orbit coupling rest on a further run, with no atom moved. All the others leave it out. In our tests on four compounds of Pb, formation energies lay 0.12 eV per atom below measured enthalpies on average without the coupling, and 0.03 below with it.", "The hull is built from a list of measured and predicted phases of these elements, in the same method. Most of those were relaxed by a learned potential and then loosely by DFT, which in a few left the potential's cell as it was.", "Without spin–orbit coupling, which lowers free atoms of Tl, Pb, Bi and Po, the cohesive energy is too high.", "A label such as O1 counts that element's sites, in the structure's order.", "The formation energy is relative to bcc Ba, fcc Pb and O₂ molecules.", "Our list of phases has no other structure of this formula, so none was compared.", "The gap in r²SCAN is typically 20 to 30% too narrow, by our tests."], "structure": {"cell": {"a": 8.592, "c": 5.591}, "sites": [["Ba", "8c", 0.1034, 0.2981, 0], ["Pb", "2a", 0, 0, 0.4957], ["O", "2a", 0, 0, 0.1111], ["O", "8c", 0.0974, 0.3023, 0.4978]], "relaxed_in": "r²SCAN", "before_relaxation": {"source": "a calculated one from the Alexandria database", "space_group": "I4", "cell": {"a": 8.724, "c": 5.648}, "sites": [["Ba", "8c", 0.1041, 0.299, 0], ["Pb", "2a", 0, 0, 0.4867], ["O", "2a", 0, 0, 0.0968], ["O", "8c", 0.0986, 0.3024, 0.499]]}}, "values": {"formation_energy_eV_per_atom": -2.461, "energy_above_hull_meV_per_atom": 33, "cohesive_energy_eV_per_atom": 4.98, "band_gap_eV": 2.71, "gap_is_direct": false, "least_direct_gap_eV": 3.02, "density_g_per_cm3": 6.73, "volume_Å3_per_atom": 20.64, "magnetic_order": "none", "formation_energy_with_spin_orbit_eV_per_atom": -2.44, "band_gap_with_spin_orbit_eV": 2.71, "least_direct_gap_with_spin_orbit_eV": 3.0, "dimensions_of_bonding": 3, "is_polar": true, "nearest_neighbours_Å": {"Pb–O": 2.15, "Ba–O": 2.7}, "neighbours": {"Ba": "6 O at 2.70 to 2.81 Å [BaO₆ octahedron, angles 77 to 103°]", "Pb": "5 O (1 at 2.15 and 4 at 2.73 Å) [PbO₅ square pyramid]", "O1": "1 Pb at 2.15 Å and 4 Ba at 2.78 Å", "O2": "5 Ba at 2.70 to 2.81 Å and 1 Pb at 2.73 Å"}, "shortest_distances_of_other_pairs_Å": {"Ba–Pb": 3.82, "Ba–Ba": 3.83}, "lowest_mixture_of_other_formulas": [{"formula": "BaO", "space_group": "Fm-3m", "share_of_atoms": 0.6, "formation_energy_eV_per_atom": -2.759, "structure_is_from": "the Materials Project"}, {"formula": "BaPbO2", "space_group": "P2_1/c", "share_of_atoms": 0.4, "formation_energy_eV_per_atom": -2.096, "structure_is_from": "our own calculations"}], "energy_above_that_mixture_meV_per_atom": 33}, "notes_on_the_results": {"notes": ["Through its 6 O, Ba shares edges with 9 Ba and 2 Pb, and corners with 5 Ba (Ba–O–Ba 154 to 179°) and 2 Pb. Through its 5 O, Pb shares edges with 8 Ba, and corners with 8 Ba.", "The relaxed crystal is itself among the listed phases, one from Alexandria.", "No moments survive from a start with parallel spins.", "The band gap is indirect, from the zone-boundary point k = (0.5, 0, 0.5) to the zone-boundary point k = (0.5, 0.5, 0). The least direct gap lies at the zone-boundary point k = (0.5, 0.5, 0). Here k is in the reciprocal axes of the conventional cell."]}, "run_times": {"relaxation_and_ground_state": ["The learned potential PET-MAD, first guess at the structure, which DFT may not use (10 atoms): 14 s on 4 vCPUs (AMD EPYC).", "r²SCAN single point, 3 runs (10 atoms): from 8 s (32 k-points) to 17 s (180 k-points) on 4 vCPUs (Intel Xeon 6975P-C), summing to 37 s.", "r²SCAN relaxation (10 atoms, 45 k-points, 5 steps): 9 s on 4 vCPUs (AMD EPYC 9R45).", "r²SCAN single point with band energies, 2 runs (10 atoms, 45 k-points): 8 s (bands at 22 k-points) and 10 s (bands at 42 k-points) on 4 vCPUs.", "r²SCAN+SOC single point with band energies (10 atoms, 32 k-points, bands at 9 k-points): 13 s on 4 vCPUs (Intel Xeon 6975P-C).", "Together these used 6.1 vCPU-minutes."]}}